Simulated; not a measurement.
{"formula": "Mg5Cu6Zn", "space_group": "Immm", "property": "orbital make-up of the electronic states", "method": {"name": "r²SCAN, with Löwdin's projections of the states", "program": "our DFT code", "known_error": "In our tests on 61 crystals, our DFT code and VASP agreed within 0.05 eV on a centre and 1 point on a share nine times in ten, but another choice of orbitals often changes a share by 10 to 60% of itself, and typically moves a centre by 0.1 eV, or by 0.3 for an early metal's d and 0.7 for a metal's p."}, "notes": ["Our DFT code projects the states on free atoms' orbitals, made orthogonal by Löwdin's method, and our own script averages over energy, so counts and shares are approximate.", "A shell's centre is the mean energy of the middle 80% of its filled states, over all its element's atoms, and its marks are the means around their 10% and 90% points. Its count includes its share of the bonds, so a formally empty shell has one too.", "In our tests against measurement (in arXiv:1505.05245 and arXiv:2007.11150), r²SCAN put the d states of Zn and Cd 1.6 to 3.2 eV too high.", "Energies are from the Fermi level, and states are counted down to −12 eV, or −17 for Zn 3d. A shell may have gaps between its marks, so its centre is a mean and needn't be a level. Weight in a distant band can pull a mark far out, and the centre too.", "Densities of states are of both spins, and are converged to about 5%, except beside narrow peaks and in dips. Those at the Fermi level are averaged over about 0.1 eV, so beside a steep edge they take in its tail."], "caution": "Some of these results are doubtful; see the notes after them.", "values": {"filled_shells": {"Cu 3d": {"electrons_per_atom": 9.9, "centre_eV": -3.24, "lower_mark_eV": -4.0, "upper_mark_eV": -2.6}, "Zn 3d": {"electrons_per_atom": 10.0, "centre_eV": -7.52, "lower_mark_eV": -7.6, "upper_mark_eV": -7.2}}, "states_at_the_fermi_level_per_eV_per_atom": 0.26, "mean_states_per_eV_per_atom_in_ranges_from_the_fermi_level": {"−1.5 to 0 eV": 0.32, "−0.3 to 0 eV": 0.26, "0 to 0.3 eV": 0.26, "0 to 1.5 eV": 0.24}, "shares_at_the_fermi_level_percent": {"Cu 3d": 10, "the rest": 90}, "states_at_the_fermi_level_per_eV_per_atom_of_its_element": {"Cu 3d": 0.052, "Zn 3d": 0.007}}, "structure": {"cell": {"a": 4.373, "b": 6.154, "c": 13.096}, "sites": [["Mg", "2a", 0, 0, 0], ["Mg", "4i", 0, 0, 0.3239], ["Mg", "4j", 0.5, 0, 0.1639], ["Cu", "4h", 0, 0.2223, 0.5], ["Cu", "8l", 0, 0.2662, 0.1572], ["Zn", "2d", 0.5, 0, 0.5]], "relaxed_in": "r²SCAN", "starting_structure": "a calculated one from the Alexandria database"}, "ground_state": {"method": "r²SCAN", "program": "our DFT code", "energy_above_hull_meV_per_atom": 73, "magnetic_order": "none"}, "notes_on_the_results": {"notes": ["Within 1.5 eV of the Fermi level the density of states, per eV and atom and averaged over about 0.1 eV, is highest (0.36) at −1.25 eV. Within 1.5 eV of the Fermi level it is lowest (0.21) at +1.45 eV.", "The rest of the states lies in shells that aren't named, such as most elements' outer s, or in no orbital, as between the atoms. At the Fermi level it is so large that the named shells are a poor description. Most metals' empty p shells aren't projected on, so their neighbours' counts and shares take in part of that weight."]}, "run_times": {"this_property": ["Our DFT code, r²SCAN single point with density of states (12 atoms, 9×9×9 k-mesh, 16×16×16 k-mesh for the density of states): 54 s on 16 vCPUs (AMD EPYC)."]}}